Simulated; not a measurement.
{"material": "amorphous Si₄₇N₄₃O₁₀ at 2.877 g/cm³", "nominal_atomic_percent": {"N": 43.0, "O": 10.0, "Si": 47.0}, "how_its_cells_were_made": "Learned potentials (NEPs) cooled 6 melts of about 100 atoms (starting temperature 4000 to 4600 K) at 7.3 to 120 K/ps, at the stated density. Of several coolings of each, the amorphous one of lowest energy was annealed by the learned potential PET-MAD. The amorphous ones were 5 from NEP89 and 1 from the NEP fitted to PBEsol. VASP, in r²SCAN+rVV10 without spin, then relaxed each glass's atoms at 0 K. Springs hindered gas molecules from forming while it was hot. The density is an input. So fast a quench leaves far more dangling bonds than a real film has, and the composition may really crystallise or unmix.", "cell": "Number 4 of 6. One cell's values scatter about the glass's.", "atoms_in_the_cell": {"N": 44, "O": 10, "Si": 48}, "structure": {"method": "A learned potential's quench, last relaxed in r²SCAN+rVV10 by our DFT code.", "cubic_cell_side_angstrom": 10.703, "positions_angstrom": {"N": [[5.74, 9.78, 10.01], [9.82, 2.29, 4.58], [1.44, 7.12, 7.65], [10.51, 8.25, 10.7], [3.77, 4.22, 5.67], [6.64, 1.47, 0.52], [9.52, 2.22, 9.6], [3.02, 4.83, 8.29], [9.42, 5.72, 0.68], [10.33, 4.95, 3.31], [4.09, 6.73, 6.54], [9.89, 7.91, 4.47], [6.93, 3.91, 4.86], [7.66, 3.77, 1.97], [3.13, 4.74, 3.05], [6.88, 6.56, 5.76], [5.77, 2.0, 5.94], [0.14, 4.52, 8.35], [2.34, 2.11, 1.93], [6.69, 4.9, 10.41], [8.35, 2.93, 7.18], [1.62, 9.72, 1.63], [3.72, 0.89, 0.15], [0.26, 1.99, 7.18], [9.36, 1.55, 1.71], [9.28, 4.98, 5.76], [8.64, 10.34, 10.51], [6.35, 7.96, 7.95], [4.88, 3.3, 1.37], [7.61, 7.62, 10.4], [1.71, 6.29, 10.33], [0.77, 7.09, 2.26], [7.14, 1.34, 3.33], [1.82, 2.74, 9.67], [4.55, 2.44, 3.83], [4.8, 2.92, 9.49], [3.39, 7.33, 1.63], [3.17, 2.16, 7.35], [1.68, 6.36, 4.92], [2.79, 8.98, 10.12], [8.23, 5.65, 8.42], [1.23, 3.79, 5.32], [5.79, 4.42, 7.53], [0.74, 0.6, 0.05]], "O": [[0.57, 9.69, 8.87], [8.0, 5.95, 3.3], [2.51, 8.54, 3.81], [9.0, 7.52, 7.09], [9.97, 10.39, 3.71], [4.7, 6.77, 4.02], [5.54, 5.74, 1.96], [2.59, 1.67, 5.12], [8.81, 8.56, 1.94], [4.73, 7.19, 10.0]], "Si": [[7.5, 6.97, 7.36], [10.28, 1.21, 3.2], [6.17, 4.44, 1.29], [0.28, 6.62, 3.83], [7.91, 2.22, 8.84], [8.19, 10.5, 6.19], [2.52, 9.68, 6.4], [9.46, 1.76, 6.24], [1.74, 0.51, 2.61], [2.47, 4.83, 4.68], [6.09, 8.1, 9.57], [0.8, 8.8, 7.57], [3.22, 7.37, 10.62], [3.78, 0.38, 7.72], [5.32, 7.32, 5.44], [2.07, 8.23, 2.31], [2.11, 1.63, 0.27], [8.87, 8.68, 0.31], [3.63, 3.14, 2.55], [9.7, 8.59, 6.11], [0.26, 6.72, 0.64], [7.77, 5.43, 4.83], [4.14, 6.15, 2.65], [1.65, 2.39, 6.27], [9.04, 9.06, 3.43], [9.34, 4.77, 7.48], [8.07, 5.96, 10.16], [5.0, 2.03, 0.26], [8.92, 5.03, 2.25], [4.23, 5.12, 7.05], [7.22, 10.38, 4.03], [2.48, 7.31, 6.24], [0.27, 2.81, 8.79], [7.08, 0.24, 10.04], [3.24, 3.2, 8.78], [10.33, 3.97, 4.72], [6.22, 3.86, 9.12], [5.21, 9.63, 4.83], [1.52, 5.72, 8.67], [4.0, 10.21, 9.86], [7.7, 2.02, 1.85], [1.09, 9.54, 10.53], [2.96, 10.09, 4.24], [5.86, 0.25, 6.62], [6.2, 2.47, 4.2], [4.02, 2.52, 5.49], [6.72, 3.41, 6.48], [9.79, 0.97, 0.11]]}}, "density": {"method": "It's an input.", "g_per_cm3": 2.88}, "pressure": {"method": "The static pressure at that density, in r²SCAN+rVV10 by our DFT code.", "known_error": "It was within 1.5 GPa of VASP's in 19 films. It depends on the quench, and isn't a prediction of a deposited film's stress.", "gpa": -2.9}, "thermal_conductivity": {"method": "Calculated by the harmonic theory of Allen and Feldman, in r²SCAN+rVV10 without spin, by our plane-wave PAW DFT code. That relaxed the cell's atoms again at its volume, to 0.003 eV/Å, and found its force constants by perturbation theory, at 500 eV and the k-point (¼, ¼, ¼). They were interpolated to 4×4×4 wavevectors, with the long-ranged forces of the Born charges. A mode's diffusivity sums its couplings to the others by the heat flux, and we gave that sum's delta function a Gaussian's standard deviation of 1.6 meV, which is four spacings of the lower half of the modes. The modes have Bose–Einstein statistics, and the structure is frozen at every temperature. Anharmonicity, the long free paths of sound waves, any electrons' heat and a film's interfaces are left out.", "known_error": "It failed its check, and can read far too low. For 17 films of silicon nitride, silicon and carbon at room temperature, it gave a median 0.7 of the measured value, and 0.4 to 1.0 for eight in ten. It told them apart no better than one constant does. Hydrogenated silicon came out at a third of the measured value, and a bulk diamond-like carbon at under a tenth. Three carbon films read 0.8 to 1.5 at room temperature, and 0.4 to 0.9 at 100 K.", "cautions": ["Some of these results are doubtful; see the notes after them."], "at_300_k_w_per_m_k": 1.3, "along_x_y_and_z_at_300_k_w_per_m_k": [1.46, 1.18, 1.25], "by_temperature_w_per_m_k": {"100 K": 0.507, "150 K": 0.799, "200 K": 1.02, "250 K": 1.18, "300 K": 1.3, "400 K": 1.45, "500 K": 1.55, "600 K": 1.6}, "notes_on_the_results": {"cautions": ["In this cell, halving or doubling the Gaussian changes the value at 100 K by 22%."]}}, "dielectric_response": {"method": "Perturbation theory in r²SCAN+rVV10 by our DFT code, on a shifted 2×2×2 mesh, with the ions' part from the harmonic modes at Γ. One soft mode can dominate that part in a cell.", "known_error": "These weren't checked against measurements, and defect levels in a quenched cell's gap can inflate them. In 16 cells the electronic constant was a median 7% above that of a method in VASP, and the static one 11%.", "electronic_dielectric_constant": 4.9, "static_dielectric_constant": 9.04, "mean_born_charges_e": {"N": -2.59, "O": -2.18, "Si": 2.83}}, "run_times": ["r²SCAN+rVV10 relaxation, perturbation theory with a field and Allen–Feldman sums in our DFT code (102 atoms): 666 s on 16 vCPUs (AMD EPYC)."]}